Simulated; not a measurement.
{"formula": "TiNb2Pd", "space_group": "F-43m", "property": "orbital make-up of the electronic states", "method": {"name": "r²SCAN, with Löwdin's projections of the states", "program": "our DFT code", "known_error": "In our tests on 61 crystals, our DFT code and VASP agreed within 0.05 eV on a centre and 1 point on a share nine times in ten, but another choice of orbitals often changes a share by 10 to 60% of itself, and typically moves a centre by 0.1 eV, or by 0.3 for an early metal's d and 0.7 for a metal's p."}, "notes": ["Our DFT code projects the states on free atoms' orbitals, made orthogonal by Löwdin's method, and our own script averages over energy, so counts and shares are approximate.", "A shell's centre is the mean energy of the middle 80% of its filled states, over all its element's atoms, and its marks are the means around their 10% and 90% points. Its count includes its share of the bonds, so a formally empty shell has one too.", "Energies are from the Fermi level, and states are counted down to −12 eV, or −17 for Ti 3d and Nb 4d. A shell may have gaps between its marks, so its centre is a mean and needn't be a level. Weight in a distant band can pull a mark far out, and the centre too.", "Densities of states are of both spins, and are converged to about 5%, except beside narrow peaks and in dips. Those at the Fermi level are averaged over about 0.1 eV, so beside a steep edge they take in its tail.", "The rest of the states lies in shells that aren't named, such as most elements' outer s, or in no orbital, as between the atoms. Most metals' empty p shells aren't projected on, so their neighbours' counts and shares take in part of that weight."], "structure": {"cell": {"a": 6.425}, "sites": [["Ti", "4a", 0, 0, 0], ["Nb", "4b", 0.5, 0.5, 0.5], ["Nb", "4c", 0.25, 0.25, 0.25], ["Pd", "4d", 0.75, 0.75, 0.75]], "relaxed_in": "r²SCAN", "starting_structure": "a calculated one from the Open Quantum Materials Database"}, "values": {"filled_shells": {"Ti 3d": {"electrons_per_atom": 2.7, "centre_eV": -1.63, "lower_mark_eV": -4.3, "upper_mark_eV": -0.4}, "Nb 4d": {"electrons_per_atom": 4.4, "centre_eV": -1.86, "lower_mark_eV": -4.4, "upper_mark_eV": -0.5}, "Pd 4d": {"electrons_per_atom": 9.1, "centre_eV": -4.15, "lower_mark_eV": -4.8, "upper_mark_eV": -2.4}}, "states_at_the_fermi_level_per_eV_per_atom": 0.54, "mean_states_per_eV_per_atom_in_ranges_from_the_fermi_level": {"−1.5 to 0 eV": 1.26, "−0.3 to 0 eV": 0.65, "0 to 0.3 eV": 0.66, "0 to 1.5 eV": 1.09}, "shares_at_the_fermi_level_percent": {"Nb 4d": 45, "Ti 3d": 24, "Pd 4d": 14, "the rest": 16}, "states_at_the_fermi_level_per_eV_per_atom_of_its_element": {"Ti 3d": 0.52, "Nb 4d": 0.48, "Pd 4d": 0.31}}, "ground_state": {"method": "r²SCAN", "program": "our DFT code", "energy_above_hull_meV_per_atom": 112, "magnetic_order": "none"}, "notes_on_the_results": {"notes": ["Within 1.5 eV of the Fermi level the density of states, per eV and atom and averaged over about 0.1 eV, is highest (2.01) at −1.20 eV. It stays above half of that from −1.43 to −0.43 eV. Within 1.5 eV of the Fermi level it is lowest (0.47) at +1.00 eV."]}, "run_times": {"this_property": ["Our DFT code, r²SCAN single point with density of states (4 atoms, 10×10×10 k-mesh, 18×18×18 k-mesh for the density of states): 26 s on 4 vCPUs (Intel Xeon)."]}}